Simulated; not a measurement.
{"step": "Al(N(CH3)2)3* + CoCl2* → Al(N(CH3)2)3Cl* + CoCl*", "face": "CoAl(110)", "about": "Part of a network of reactions for the thermal atomic layer deposition of CoAl on itself. The slab was cut from the crystal at rev-vdW-DF2's lattice (a = 2.839 Å), and is 6.2 Å thick, with its lowest 50% of atoms held and Al and Co outermost. It's the face that NiAl and RhAl have lowest in rev-vdW-DF2, and its surface energy is 5% above that of CoAl's own lowest, (210), at the middle of the film's range of chemical potentials. In rev-vdW-DF2's tests of this slab with Cl, CO and an adatom, a finer k-mesh than the energies' moved an energy of adsorption by up to 0.02 eV (0.8%), a wider cell (where the site was the same) by 0.006 eV (0.3%), and more held layers by 0.04 eV (1.9%), where the percentages are of those energies' mean size. The clean slab has no moment in rev-vdW-DF2, but r²SCAN+rVV10 has a magnetic state that is 41 meV an atom lower, which isn't used.", "method": "Plane-wave PAW DFT in our DFT code. rev-vdW-DF2 made the structures and vibrations, from starts that learned potentials proposed, and r²SCAN+rVV10, optB88-vdW and RPBE are single points on those structures. optB88-vdW is close kin to rev-vdW-DF2, so their agreement shows little, and RPBE has no dispersion, so it binds large fragments too weakly. A star marks what is adsorbed. Each fragment is alone in its cell on a clean face, where a film that grows is crowded and rough. Energies are electronic, with no zero-point energy unless they say so. The slab is Al56Co56, with its lowest 56 atoms held, in a cell of 1.60 nm² by 25 Å, with a dipole correction. Its k-mesh is 2×2 shifted for structures and 2×2 shifted for energies, which are extrapolated from a Gaussian smearing of 0.2 eV. Each energy had a search for lower electronic states. rev-vdW-DF2's also tested for a magnet, and the other methods have spin only where it found one. Wavenumbers are with the slab held still, so by the reduced mass the stretch of a bond to one of its atoms is too low, by up to about half where that atom is much the lighter. Reactants and products are each at their lowest found, and apart, from runs that aren't among those timed here. For a metal complex that any cycle doses, a whole silane, H2, O2, O3 and N2O, that is only among the forms in which it lands from the gas. Atoms count as bonded within 1.22 times the sum of their covalent radii plus 0.1 Å, and hollows of different stacking aren't told apart.", "search": "The learned potential PET-MAD began 18 scans and 40 guesses with the bonds half made, and refined the lowest, which it also tried at 24 other places. Another learned potential climbed from 32 copies of the lowest tops. A second search began from a low pose of Al(N(CH3)2)3* that DFT had relaxed. DFT tried 6 of the lowest paths, and a lower one may exist. Moves between sites and conformers are taken to be faster than the step. One calculator jumped between all these structures, which is the likely cause of any warning on its trajectory's energy.", "known_errors": ["Against 15 barriers of small molecules on Ru, Rh, Ir and NiAl, derived from measurements (three are those of functionals that match molecular beams, one of them RPBE), the mean absolute error was 0.41 eV (46% of the mean size) in rev-vdW-DF2, 0.50 (55%) in r²SCAN+rVV10, 0.35 (39%) in optB88-vdW and 0.16 (18%) in RPBE. On average rev-vdW-DF2 put the 7 from the gas 0.56 eV (77%) too low, the 5 splittings on the surface 0.29 eV (31%) too low and the 3 recombinations 0.28 eV (22%) too high. In rev-vdW-DF2, 29 differences between them of over 0.2 eV (0.87 on average) were 58% off, and 86% had the right sign. So rev-vdW-DF2 missed our pass mark (0.2 eV and 25%, with differences under 50% off and 85% right in sign). RPBE met it. Trends between faces are barely tested. No measured case had a halogen, a precursor or a large ligand, or was on Mo or a silicide.", "In all 26 whole reactions that were checked against tabulated enthalpies (of metal halides, carbonyls and RuO₄), all four methods put the way from the gaseous precursor to the film too far uphill, by a mean 1.6 to 1.9 eV a molecule (47% to 57% of the mean size). Their spread doesn't show this error, and how it's shared among the steps is unknown.", "A random 162 steps were searched again on PET-MAD alone, about three times as hard and from another seed. In rev-vdW-DF2 its top was over 0.1 eV lower (about 14% of a typical barrier) in 24, and that much higher in 11. Only 10 of the lower ones were converged saddles that lead to the products, and those were at most 0.5 eV lower.", "As a test of the program alone, VASP made r²SCAN+rVV10 single points on the same structures for 1099 steps of smaller fragments without spin. Its barriers differed from our DFT code's by a mean 0.004 eV (0.6% of their mean size), and by at most 0.03."], "outcome": "The top is a saddle that was converged on DFT's forces, with a negative curvature along its mode. DFT relaxations from its two sides gave the structures before and after it. Those could stop at 0.05 eV/Å, so either may be a shelf and no true minimum.", "top_above_the_reactants_eV": {"rev-vdW-DF2": 0.88, "optB88-vdW": 0.84, "RPBE": 0.72}, "reaction_energy_eV": {"rev-vdW-DF2": 0.03, "RPBE": 0.12, "signs": "too near zero to tell"}, "rates": {"about": "By transition-state theory, at kT/h over the highest in free energy of the top and the two sides, with no tunnelling, diffusion or count of equivalent paths. Where two fragments meet, a constant is per site, and is to be multiplied by both coverages. The adsorbate's atoms vibrate harmonically on a rigid slab, with imaginary modes and those under 50 cm⁻¹ raised to that, which understates the entropy of what is loosely bound.", "°C": [200, 300, 400], "forward": {"rev-vdW-DF2_zero_point_change_to_the_top_eV": 0.03, "rev-vdW-DF2_prefactor_over_the_top_at_300_°C_per_s": "2.2e+12", "log10_rate_constant_per_s": {"rev-vdW-DF2": [2.7, 4.3, 5.5], "r²SCAN+rVV10": [0.1, 2.3, 3.8], "optB88-vdW": [3.0, 4.7, 5.8], "RPBE": [4.3, 5.7, 6.7], "range": [4.2, 3.4, 2.9], "range_without_RPBE": [2.9, 2.4, 2.0]}}, "backward": {"rev-vdW-DF2_zero_point_change_to_the_top_eV": -0.07, "rev-vdW-DF2_prefactor_over_the_top_at_300_°C_per_s": "1.8e+13", "log10_rate_constant_per_s": {"rev-vdW-DF2": [4.8, 6.3, 7.4], "r²SCAN+rVV10": [1.8, 3.8, 5.3], "optB88-vdW": [5.0, 6.5, 7.6], "RPBE": [7.5, 8.6, 9.3], "range": [5.7, 4.8, 4.0], "range_without_RPBE": [3.2, 2.7, 2.3]}}}, "in_rev-vdW-DF2": {"apart": {"Al(N(CH3)2)3*": "Al to 2 Al and 1 Co; N to 1 Al (×2)", "CoCl2*": "Co to 2 Al and 2 Co; Cl to 1 Co (×2)", "Al(N(CH3)2)3Cl*": "Al to 1 Al; N to 1 Al; N to 1 Co (×2)", "CoCl*": "Co to 2 Al and 2 Co"}, "along_the_path": {"before": {"eV_against_the_top_on_the_structures_mesh": -0.51, "parting_Co29–Cl31_Å": 2.18, "forming_Al1–Cl31_Å": 3.94, "bonded": "Al to 2 Al and 1 Co; N to 1 Al (×2); Co to 1 Al and 2 Co; Cl to 1 Al; Cl to 1 Al and 1 Co"}, "top": {"eV_against_the_top_on_the_structures_mesh": 0.0, "parting_Co29–Cl31_Å": 2.69, "forming_Al1–Cl31_Å": 2.8, "bonded": "Al to 2 Al and 1 Co; N to 1 Al (×2); Co to 2 Al and 2 Co; Cl to 1 Al and 1 Co"}, "after": {"eV_against_the_top_on_the_structures_mesh": -0.46, "parting_Co29–Cl31_Å": 3.42, "forming_Al1–Cl31_Å": 2.21, "bonded": "N to 1 Al (×2); Co to 2 Al and 2 Co; Cl to 1 Co"}}, "at_the_top": {"bonds_to_the_slab_Å": {"Al1–Co(s)": [2.58], "Al1–Al(s)": [2.88, 3.03], "N6–Al(s)": [2.09], "N24–Al(s)": [2.04], "Co29–Co(s)": [2.19, 2.39], "Co29–Al(s)": [2.61, 2.62], "Cl31–Co(s)": [2.27], "Cl31–Al(s)": [2.39]}, "own_bonds_Å": {"Al1–N6": 1.98, "C2–N6": 1.49, "N6–C7": 1.48, "Al1–N15": 1.85, "C11–N15": 1.45, "N15–C16": 1.45, "Al1–N24": 1.99, "C20–N24": 1.48, "N24–C25": 1.48, "Co29–Cl30": 2.11, "Al1–Cl31": 2.8}, "bader_charge_e": -1.36, "bader_charges_e": {"Al1": 2.26, "C2": 0.28, "N6": -1.47, "C7": 0.28, "C11": 0.35, "N15": -1.33, "C16": 0.35, "C20": 0.29, "N24": -1.48, "C25": 0.28, "Co29": 0.06, "Cl30": -0.55, "Cl31": -0.69}, "work_function_eV": {"clean": 5.01, "with_it": 4.64}, "d_band_centre_of_the_bonded_atoms_when_clean_eV": -0.72, "moment_of_the_cell_μB": 3.74, "largest_move_of_a_slab_atom_Å": 0.41, "wavenumbers_cm-1": "72i 30 55 58 66 75 90 99 109 126 131 147 152 160 163 182 189 196 209 212 220 227 239 247 254 265 274 291 310 324 342 375 380 398 436 453 485 513 564 871 876 955 1008 1015 1048 1066 1068 1070 1080 1084 1108 1128 1131 1151 1196 1198 1230 1374 1381 1393 1401 1406 1412 1417 1418 1421 1426 1430 1433 1435 1444 1448 1450 1457 1465 2825 2843 2853 2883 2888 2890 2904 2917 2937 2944 2968 2969 2972 2976 2988 2990 2995 3029", "structure_Å": "Al1 0.00 0.00 2.40; C2 1.65 -2.30 3.17; H3 2.49 -1.71 2.79; H4 1.56 -2.14 4.25; H5 1.88 -3.37 2.98; N6 0.38 -1.94 2.46; C7 -0.68 -2.82 3.01; H8 -1.64 -2.63 2.51; H9 -0.42 -3.88 2.84; H10 -0.81 -2.67 4.09; C11 1.17 2.03 4.19; H12 1.27 2.59 3.24; H13 0.52 2.64 4.86; H14 2.18 2.00 4.66; N15 0.62 0.71 3.99; C16 0.36 0.06 5.25; H17 -0.32 0.67 5.89; H18 -0.12 -0.92 5.12; H19 1.28 -0.10 5.84; C20 -1.87 2.10 3.04; H21 -1.71 1.98 4.13; H22 -1.11 2.79 2.65; H23 -2.86 2.57 2.88; N24 -1.82 0.80 2.35; C25 -2.88 -0.05 2.93; H26 -2.71 -0.21 4.00; H27 -3.87 0.44 2.81; H28 -2.93 -1.02 2.42; Co29 4.33 2.82 1.61; Cl30 4.91 3.25 3.59; Cl31 2.63 0.75 1.79; Al(s) -1.71 1.05 0.33; Al(s) 0.63 -2.19 0.41; Co(s) 0.65 0.30 -0.08; Al(s) 2.96 4.41 0.05; Al(s) 5.37 1.06 -0.02; Co(s) 2.94 1.94 -0.11; Co(s) 5.34 3.57 -0.18; Al(s) 3.05 -0.68 -0.08"}}, "notes": ["Whatever has over nine atoms other than H is in a wider cell than the rest. Each energy is taken against its own cell's clean slab."], "doubts": ["Some of these results are doubtful; see the notes after them."], "notes_on_the_results": {"doubts": ["CoCl2* has a moment, but r²SCAN+rVV10 would make the whole slab a magnet. So that method ran without spin, and its energy includes rev-vdW-DF2's change with spin, of -0.02 eV.", "CoCl* has a moment, but r²SCAN+rVV10 would make the whole slab a magnet. So that method ran without spin, and its energy includes rev-vdW-DF2's change with spin, of -0.49 eV.", "CoCl* had the program's warning on its electronic state: lower energy magnetic state.", "The top has a moment, but r²SCAN+rVV10 would make the whole slab a magnet. So that method ran without spin, and its energy includes rev-vdW-DF2's change with spin, of -0.55 eV.", "The top had the program's warning on its electronic state: unconfirmed state."]}, "run_times": ["a search for a fragment's poses with the learned potential PET-MAD (140 atoms): 3,580 s on 16 vCPUs (AMD EPYC).", "a search for a step's saddles with the learned potential PET-MAD, 2 runs (143 atoms): 3,587 to 3,855 s each on 16 vCPUs (AMD EPYC, Intel Xeon).", "rev-vdW-DF2 search for a saddle and its ends in our DFT code, with the learned potential PET-MAD choosing the steps, 3 runs (143 atoms): 3,498 to 10,081 s each on 16 vCPUs (AMD EPYC, Intel Xeon).", "rev-vdW-DF2 relaxation of a slab in our DFT code (112 atoms): 90 s on 16 vCPUs (AMD EPYC).", "rev-vdW-DF2 single point on a slab in our DFT code, with a search for lower electronic states, 4 runs (112 to 143 atoms): 39 to 1,871 s each on 16 vCPUs (AMD EPYC, Intel Xeon).", "r²SCAN+rVV10 single point on a slab in our DFT code, with a search for lower electronic states, 2 runs (112 to 143 atoms): 229 to 440 s each on 16 vCPUs (AMD EPYC, Intel Xeon).", "optB88-vdW single point on a slab in our DFT code, with a search for lower electronic states, 2 runs (112 to 143 atoms): 59 to 3,290 s each on 16 vCPUs (AMD EPYC).", "RPBE single point on a slab in our DFT code, with a search for lower electronic states, 2 runs (112 to 143 atoms): 37 to 1,269 s each on 16 vCPUs (AMD EPYC).", "searches for saddles and their ends with a learned potential, and not DFT (143 atoms): 12 s on one shared H100.", "rev-vdW-DF2 force constants of an adsorbate by finite differences in our DFT code, 6 runs (143 atoms): 1,223 to 3,583 s each on 16 vCPUs (AMD EPYC, Intel Xeon)."]}